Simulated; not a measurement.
{"material": "amorphous Co₆₅B₂₀Si₁₅", "nominal_atomic_percent": {"B": 20.0, "Co": 65.0, "Si": 15.0}, "how_its_cells_were_made": "The learned potential PET-OMat-S 1.0 cooled 4 melts of about 100 atoms (starting temperature 2500 to 3000 K) at 70 to 82 K/ps, with its pressure corrected to DFT's, to 45% of their starting temperature, and then to 300 K in a few ps. VASP, in r²SCAN at one k-point, with collinear spin from a ferromagnetic start, then relaxed each glass's atoms and volume at 0 K. So fast a quench leaves more disorder than a real glass has, and the composition may really crystallise or unmix.", "cell": "Number 2 of 4. One cell's values scatter about the glass's.", "atoms_in_the_cell": {"B": 20, "Co": 66, "Si": 15}, "structure": {"method": "A learned potential's quench, relaxed in r²SCAN by VASP.", "cubic_cell_side_angstrom": 9.978, "positions_angstrom": {"B": [[4.57, 0.59, 9.69], [7.34, 3.38, 5.38], [6.74, 8.52, 1.77], [7.39, 2.85, 9.29], [8.45, 4.26, 6.47], [1.01, 6.95, 7.89], [6.63, 1.35, 8.72], [8.6, 5.38, 0.4], [4.61, 7.45, 9.93], [3.62, 1.96, 0.22], [3.96, 7.43, 1.6], [4.95, 1.57, 4.01], [2.16, 8.06, 7.21], [0.09, 4.49, 9.91], [4.59, 5.79, 6.53], [6.75, 0.16, 1.08], [8.24, 2.1, 4.32], [2.12, 3.08, 4.96], [1.95, 2.17, 0.4], [8.91, 6.16, 3.38]], "Co": [[6.4, 0.22, 3.14], [7.55, 5.17, 2.23], [1.07, 4.72, 7.91], [6.89, 5.39, 7.14], [8.77, 1.73, 2.44], [9.96, 8.46, 6.91], [2.35, 8.01, 2.59], [2.55, 7.28, 0.27], [6.56, 1.45, 5.45], [3.42, 5.71, 2.35], [9.17, 3.92, 3.31], [7.96, 0.42, 7.34], [6.43, 9.2, 9.21], [5.39, 4.17, 1.73], [8.65, 4.33, 8.48], [4.71, 1.62, 1.87], [0.54, 0.22, 5.65], [7.56, 8.01, 7.13], [9.86, 7.92, 3.31], [3.81, 7.65, 6.26], [2.55, 0.02, 0.9], [5.43, 4.1, 5.61], [0.42, 2.59, 9.1], [1.72, 4.18, 3.4], [3.95, 3.33, 3.79], [8.33, 7.22, 1.19], [7.35, 7.55, 3.42], [4.92, 9.15, 1.19], [4.99, 0.98, 7.7], [1.49, 2.34, 6.78], [2.73, 9.91, 6.78], [2.08, 8.55, 4.86], [0.23, 5.71, 1.89], [7.77, 5.28, 4.82], [4.75, 7.84, 3.52], [1.35, 8.78, 8.92], [3.83, 8.85, 8.74], [8.89, 8.8, 9.16], [4.62, 9.89, 5.22], [6.59, 3.03, 3.54], [0.92, 0.05, 3.09], [4.3, 5.44, 0.01], [0.42, 4.34, 5.6], [8.2, 1.03, 9.93], [3.05, 6.2, 8.07], [5.42, 6.86, 8.2], [9.27, 6.09, 6.99], [2.54, 1.09, 8.71], [1.62, 6.42, 6.08], [0.72, 3.28, 1.53], [3.22, 3.58, 1.38], [6.66, 4.9, 9.79], [3.01, 4.32, 6.37], [2.56, 1.14, 4.72], [8.57, 9.45, 1.9], [0.12, 6.51, 9.52], [2.28, 1.87, 2.56], [5.3, 2.73, 9.51], [0.33, 2.17, 4.37], [5.82, 6.74, 1.51], [6.86, 2.88, 7.35], [8.57, 3.43, 0.75], [2.93, 3.47, 8.77], [8.64, 0.05, 4.29], [5.97, 6.93, 5.51], [3.64, 5.88, 4.67]], "Si": [[3.64, 9.88, 3.1], [7.79, 6.72, 8.91], [2.02, 5.1, 0.19], [8.72, 7.41, 5.24], [5.68, 5.5, 3.61], [0.2, 0.59, 8.07], [9.1, 2.23, 6.42], [0.34, 0.89, 0.83], [0.56, 8.26, 1.08], [6.76, 9.05, 5.13], [4.94, 4.35, 7.99], [4.03, 2.22, 6.1], [5.49, 8.9, 7.12], [1.39, 6.34, 3.84], [6.76, 2.3, 1.34]]}}, "density": {"method": "The volume that VASP's r²SCAN gave after the learned potential's quench.", "known_error": "Against 31 measured amorphous metals it was 3% high on average, and its root-mean-square error in a change was 9%.", "g_per_cm3": 7.57}}